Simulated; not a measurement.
{"formula": "MnAu3Al", "space_group": "Cmcm", "property": "magnetic ground state among collinear orders", "method": {"name": "r²SCAN", "program": "dft", "known_error": "On metals of V to Ni other than oxides and halides in our tests, it told rightly whether a magnet has a net moment or is an antiferromagnet in 82 of 96, made strong magnets' net moments 14% too large on average, and gave moments to 13 of 22 that have no magnetic order. Its competing phases and elements may have used any of our builds. Put on one zero, their energies agreed within 0.13 meV per atom in nine of ten, but about one magnetic run in fifty ended in another state."}, "notes": ["The moments are spins alone, and a site's is that within a sphere whose radius is about 0.4 of its atom's shortest bond.", "A label such as Au3 counts that element's sites, in the structure's order.", "The values with spin–orbit coupling rest on a further run, with no atom moved and the spins started along c. All the others leave it out.", "Plain r²SCAN's moments in the antiferromagnetic metals that we tested were about right where the measured ones are large, but 1 to 2 μB too high where those are about 2 μB or less. Plain r²SCAN also gives moments, small or large, to many metals that have no magnetic order."], "caution": "Some of these results are doubtful; see the notes after them.", "values": {"magnetic_order": "antiferromagnetic", "kind_of_order_is_decided_in_this_method": true, "net_moment_μB_per_formula_unit": 0.0, "site_moments_μB": {"Mn": [4.13, -4.13], "Au3": [0.04, -0.04]}, "with_spin_orbit": {"sizes_of_spin_moments_μB": {"Mn": 4.12}}, "without_it_on_the_same_k_points": {"sizes_of_spin_moments_μB": {"Mn": 4.12}}, "list_of_orders": [{"order": "the ground state's order (spins opposed in all of the Mn–Mn pairs at 4.31 Å, all at 4.63 Å and none at 4.95 Å)", "energy_meV_per_magnetic_atom": -2.9}, {"order": "parallel spins", "energy_meV_per_magnetic_atom": 0}, {"order": "spins opposed in none of the Mn–Mn pairs at 4.31 Å, none at 4.63 Å and all at 4.95 Å", "energy_meV_per_magnetic_atom": 12.0}, {"order": "spins opposed in 1/4 of the Mn–Mn pairs at 4.31 Å, 1/4 at 4.63 Å and 1/4 at 4.95 Å", "energy_meV_per_magnetic_atom": 16.4}]}, "structure": {"cell": {"a": 4.76, "b": 14.509, "c": 4.754}, "sites": [["Mn", "4c", 0, 0.1496, 0.25], ["Au", "4c", 0, 0.5554, 0.25], ["Au", "4c", 0, 0.7493, 0.25], ["Au", "4c", 0, 0.9436, 0.25], ["Al", "4c", 0, 0.3548, 0.25]], "relaxed_in": "r²SCAN", "starting_structure": "a calculated one from the Alexandria database"}, "ground_state": {"method": "r²SCAN", "program": "dft", "energy_above_hull_meV_per_atom": 7}, "notes_on_the_results": {"notes": ["By their coarse meshes of k-points, the list's energies can be several meV off.", "The crystal's relaxation began in space group P2_1/m with 10 atoms in the primitive cell, and ended within 0.03 Å of the higher symmetry of space group Cmcm.", "Spins are opposed in all of the Mn–Mn pairs at 4.45 Å and in none at 4.76 Å. The spins form alternating (100) layers, 2.4 Å apart.", "This is the lowest state found from 11 collinear starts. The list's distances and energies, per Mn, are from rougher runs with fewer k-points, on the structure relaxed from parallel spins. With the two compared states relaxed and with the full k-points, this state lies 15.5 meV per Mn below parallel spins. The list leaves out further states, from +37 up.", "This order ends lower than in the list, after a relaxation that shifts atoms by up to 0.15 Å."]}}